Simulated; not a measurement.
{"formula": "Cs4Hg3Cl10", "space_group": "I4/mmm", "property": "band gap", "method": {"name": "HSE06, without phonons or spin–orbit coupling, but for the values that name the coupling", "program": "dft", "known_error": "In our tests on 150 semiconductors to which it gave 1 to 4 eV, HSE06 missed the measured gap by 0.3 eV on average, and was up to about 1 eV too narrow in ionic ones."}, "notes": ["The change that spin–orbit coupling makes to the gap is from HSE06 made self-consistent with it.", "In our tests on 16 gaps under 4 eV, HSE06 with the coupling was 0.2 eV narrower than measured on average, and it can be 1 eV narrower in an ionic crystal.", "Coordinates of k are in the reciprocal axes of the conventional cell."], "structure": {"cell": {"a": 5.302, "c": 37.643}, "sites": [["Cs", "4e", 0, 0, 0.3012], ["Cs", "4e", 0, 0, 0.4322], ["Hg", "2a", 0, 0, 0], ["Hg", "4e", 0, 0, 0.1412], ["Cl", "4c", 0, 0.5, 0], ["Cl", "4e", 0, 0, 0.07], ["Cl", "4e", 0, 0, 0.2101], ["Cl", "8g", 0, 0.5, 0.1368]], "relaxed_in": "r²SCAN+rVV10", "starting_structure": "a calculated one from the Alexandria database"}, "values": {"band_gap_eV": 1.05, "gap_type": "indirect", "valence_top_at": "zone-boundary point k = (0.5, 0.5, 0.5)", "conduction_bottom_at": "Γ", "least_direct_gap_eV": 2.51, "least_direct_gap_at": "Γ", "band_gap_with_spin_orbit_eV": 1.0, "least_direct_gap_with_spin_orbit_eV": 2.44}, "ground_state": {"method": "r²SCAN+rVV10", "program": "dft", "energy_above_hull_meV_per_atom": 1, "band_gap_eV": 0.41, "band_gap_with_spin_orbit_eV": 0.35, "magnetic_order": "none"}, "run_times": {"this_property": ["HSE06 single point with band energies, 2 runs (17 atoms, 25 k-points): 33 s (bands at 4 k-points) and 33 s (bands at 1 k-point) on 16 vCPUs (Intel Xeon).", "HSE06+SOC single point with band energies (17 atoms, 25 k-points, bands at 1 k-point): 1.9 min on 32 vCPUs (Intel Xeon).", "Together these used 77 vCPU-minutes."]}}